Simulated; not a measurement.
{"formula": "Ta3Ru2Rh", "space_group": "P4/mmm", "property": "optical response and colour of a metal", "method": {"name": "r²SCAN", "program": "dft", "known_error": "In our tests on 21 metals, its reflectance near 633 nm missed the measured one by 4 percentage points in the median, but by 19 to 28 in copper, TiN and AuAl₂, and in an earlier test by 38 in VN."}, "notes": ["The spectrum is that of independent particles, without local fields or spin–orbit coupling. The free electrons' damping isn't calculated, but taken as 0.1 eV. The transitions between bands are smeared by 0.1 eV, and their lifetimes, which would smooth peaks and dips, are left out.", "A reflectance is a flat surface's at normal incidence, and the colour is that of its mirror reflection in daylight. They and ε are means over polarisations. The film is free-standing and has that mean ε, and the sunlight is AM1.5G. The sphere is far smaller than the wavelength, and a value for a range is a mean over photon energy. The dip is the lowest clear local minimum from 390 to 750 nm, and its place is only rough.", "The lowest plasmon is taken as the first energy at which ε₁ rises through zero with an ε₂ under 2, or under 5 if that zero is sharp. The strongest peak of energy loss can lie far higher. Over 8 eV ε₁ often grazes zero, so the plasmon can be many eV wide, and another zero could have counted. Its energy hasn't been tested against measurement."], "values": {"unscreened_plasma_energy_of_free_electrons_eV": 5.02, "least_unscreened_plasma_energy_over_polarisations_eV": 3.06, "polarisation_of_plasmon_and_onset": "across c", "lowest_plasmon_eV": 15.08, "interband_onset_eV": null, "reflectance_percent": {"450 nm": 54, "550 nm": 54, "633 nm": 53, "650 nm": 53}, "permittivity_at_633_nm": {"ε1": 7.6, "ε2": 25}, "dip_in_reflectance": {"wavelength_nm": 610, "reflectance_percent": 53}, "interband_ε2": {"0.5 eV": 51, "0.75 eV": 102, "1 eV": 42, "1.25 eV": 22, "1.5 eV": 20, "2 eV": 25, "3 eV": 24, "5 eV": 15}, "colour_CIELAB": {"L*": 78, "a*": -1, "b*": -1, "C*": 1}, "sunlight_absorbed_by_an_opaque_piece_percent": 39, "daylight_through_a_10_nm_film_percent": 16, "width_of_hyperbolic_range_eV": 0.04, "absorption_of_a_small_sphere_in_water_um2_per_um3": {"400 to 700 nm": 9.3, "700 to 1350 nm": 5.0}, "mean_interband_ε2_from_800_to_2500_nm": 48}, "structure": {"cell": {"a": 2.995, "c": 10.564}, "sites": [["Ta", "1a", 0, 0, 0], ["Ta", "2g", 0, 0, 0.3258], ["Ru", "2h", 0.5, 0.5, 0.1526], ["Rh", "1d", 0.5, 0.5, 0.5]], "relaxed_in": "r²SCAN", "starting_structure": "a calculated one from the Alexandria database"}, "ground_state": {"method": "r²SCAN", "program": "dft", "energy_above_hull_meV_per_atom": 70, "magnetic_order": "none"}, "notes_on_the_results": {"notes": ["The free electrons' plasma energy is 5.02 eV (5.7 across c and 3.1 along c). The plasmon is given for light polarised across c, where the crystal conducts best. That polarisation's ε₁ first rises through zero at 1.35 eV, but with an ε₂ of 21 that is too damped to count as a plasmon. The lowest zero that is sharp, or has little loss, is the plasmon at 15.08 eV.", "Up to 8 eV, the mean ε₂ of the transitions between bands has local peaks of 103 at 0.8 eV and 27 at 2.2 eV. For light polarised across c, the ε₂ of the transitions between bands is already over 1 at 0.3 eV, the lowest energy that is looked at, so no onset is given. A clear window, in which it stays under 1 just above the plasmon, is looked for only where the plasmon lies under 5 eV.", "At 633 nm, depending on the polarisation, it reflects 56% across c and 47% along c, a contrast of 9 points.", "The absorption of a small sphere of it in water has no strong, clear peak between 0.5 and 5 eV, but rises to 36 μm² per μm³ by 5 eV. The sphere's plasmon needs ε₁ near −3.5 and a small ε₂.", "From 2.85 eV to 3.88 eV, ε₁ is negative for one polarisation and positive for another, and that is the widest of several such stretches. But to count as hyperbolic it has to be larger in size than ε₂ in both, and no such range is 0.05 eV wide. Within that stretch it comes nearest at 3.65 eV, where ε is −4.6 + 19i across c and 5.9 + 24i along c."]}, "run_times": {"this_property": ["r²SCAN single point with independent-particle optics (6 atoms, 600 k-points, 300-point k-mesh for the optics, 106 bands, k·p interpolation between the k-points): 59 s on 4 vCPUs (AMD EPYC)."]}}